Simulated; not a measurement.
{"formula": "BaMnIrAs2", "space_group": "I-4m2", "property": "band gap", "method": {"name": "HSE06, without phonons or spin–orbit coupling", "program": "dft", "known_error": "In our tests HSE06 closed several narrow gaps, of up to 0.3 eV, and an optical one of 0.75 eV. A zero can also be false where the real crystal has a lower symmetry."}, "notes": ["The run keeps the crystal's symmetry, so it could miss a gap that needs orbitals or charges to order.", "The remaining notes are on the crystal's structure and ground state.", "r²SCAN can give a metal moments that are too large, or that the real one lacks, and can choose the wrong order."], "caution": "The crystal's structure or ground state is in some doubt; see the notes after the results.", "structure": {"cell": {"a": 4.035, "c": 13.265}, "sites": [["Ba", "2a", 0, 0, 0], ["Mn", "2c", 0, 0.5, 0.25], ["Ir", "2d", 0, 0.5, 0.75], ["As", "4e", 0, 0, 0.3599]], "relaxed_in": "r²SCAN", "starting_structure": "a calculated one from the Open Quantum Materials Database"}, "values": {"band_gap_eV": 0.0}, "ground_state": {"method": "r²SCAN", "program": "dft", "energy_above_hull_meV_per_atom": 74, "band_gap_eV": 0.0, "band_gap_with_spin_orbit_eV": 0.0, "magnetic_order": "antiferromagnetic"}, "notes_on_the_results": {"notes": ["The remaining notes are on the crystal's structure and ground state.", "In its magnetic order, a distortion shifts atoms by up to 0.02 Å, which is averaged out in the structure that is given."]}, "run_times": {"this_property": ["HSE06 single point with band energies (10 atoms, 80 k-points, bands at 11 k-points, spin-polarised): 1.9 min on 16 vCPUs (Intel Xeon).", "HSE06 single point (10 atoms, 80 k-points, spin-polarised): 87 s on 16 vCPUs (Intel Xeon).", "Together these used 53 vCPU-minutes."]}}